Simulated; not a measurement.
{"formula": "KPrTe2", "space_group": "R-3m", "property": "Seebeck coefficient against doping and temperature", "of": {"carriers": "holes"}, "method": {"name": "Boltzmann equation at a constant relaxation time, on r²SCAN's bands with spin–orbit coupling and without rVV10", "program": "VASP 6.6.1 and BoltzTraP2 26.3.1", "known_error": "In our only tests with gaps over 1 eV in r²SCAN, on three oxides and TiCoSb, whose gaps reach 2.2 eV, it fell short of all 14 measured coefficients, typically by a third. Our checks add no k-points between the lines that a note describes, so a value can occasionally be off by several times what they show, above all where many bands cross near an edge, as in a supercell."}, "notes": ["The bands are VASP's, with its own PAW files, since our DFT code can't give spin–orbit coupling with the PAW files that we made to hold 4f in the core. So their gap without the coupling can differ from the ground state's.", "Each mass is that of one parabolic band with as many holes and the same conductivity or Seebeck coefficient.", "The values without an axis are for grains of all orientations side by side.", "While one sign of carrier conducts, the coefficient depends on how the relaxation time changes with energy, and not on its length. The second set of values has scattering in proportion to the density of states, which in doped crystals missed measurements by more, nearly always falling short, and sometimes had the wrong sign.", "The highest power factor is sought among the dopings of 10¹⁷ to 10²¹ per cm³ that give the coefficient the carriers' own sign, and leave the Fermi level within 0.5 eV of the gap.", "Doping only moves the Fermi level in the static crystal's bands, which is crude at 10²¹ per cm³. Phonon drag and polarons are left out, and whether the crystal can be so doped or so heated isn't calculated.", "The remaining notes are on the crystal's structure and ground state.", "Pr is calculated as trivalent, with its 4f electrons held in the core, so their moment and levels are left out. Its PAW file is pslibrary's, regenerated with an added f projector that was set by agreement with VASP.", "The gap in r²SCAN+rVV10 is typically 20 to 30% too narrow, by our tests.", "With spin–orbit coupling a gap in r²SCAN+rVV10 is usually too narrow, so it needn't be nearer the real one than the gap without.", "The ground state's values with spin–orbit coupling are our DFT code's without it, plus the changes that VASP finds in r²SCAN, since our DFT code can't add it with our PAW files that hold 4f electrons in the core."], "caution": "The crystal's structure or ground state is in some doubt; see the notes after the results.", "structure": {"cell": {"a": 4.615, "c": 24.342}, "sites": [["K", "3a", 0, 0, 0], ["Pr", "3b", 0, 0, 0.5], ["Te", "6c", 0, 0, 0.2401]], "relaxed_in": "r²SCAN+rVV10", "starting_structure": "a measured one from the Crystallography Open Database"}, "values": {"net_doping_per_cm3": [1e+18, 1e+19, 1e+20, 1e+21], "seebeck_coefficient_microvolt_per_K": {"300 K": [398, 210, 80, 29], "600 K": [512, 318, 154, 57], "900 K": [585, 392, 212, 86]}, "seebeck_coefficient_with_scattering_by_density_of_states_microvolt_per_K": {"300 K": [338, 150, 18, 2], "600 K": [430, 235, 68, 6], "900 K": [493, 298, 117, 14]}, "seebeck_coefficient_by_axis_microvolt_per_K": {"a": {"300 K": [398, 210, 80, 27], "600 K": [510, 316, 150, 55], "900 K": [581, 388, 207, 84]}, "c": {"300 K": [396, 208, 84, 39], "600 K": [530, 338, 187, 70], "900 K": [617, 428, 250, 92]}}, "conductivity_over_relaxation_time_1e18_per_ohm_m_s": {"300 K": [0.067, 0.64, 4.8, 26], "600 K": [0.051, 0.5, 4.2, 25], "900 K": [0.041, 0.4, 3.6, 23]}, "conductivity_over_relaxation_time_by_axis_1e18_per_ohm_m_s": {"a": {"300 K": [0.093, 0.89, 6.7, 33], "600 K": [0.071, 0.69, 5.8, 31], "900 K": [0.056, 0.55, 4.9, 30]}, "c": {"300 K": [0.016, 0.15, 1.1, 12], "600 K": [0.012, 0.12, 1.1, 11], "900 K": [0.011, 0.11, 1.1, 9.9]}}, "undoped_seebeck_coefficient_microvolt_per_K": {"600 K": -82, "900 K": -141}, "undoped_seebeck_coefficient_with_scattering_by_density_of_states_microvolt_per_K": {"600 K": 598, "900 K": 305}, "undoped_seebeck_coefficient_by_axis_microvolt_per_K": {"a": {"600 K": 16, "900 K": -88}, "c": {"600 K": -642, "900 K": -437}}, "undoped_conductivity_over_relaxation_time_1e18_per_ohm_m_s": {"600 K": 3.1e-05, "900 K": 0.0033}, "undoped_conductivity_over_relaxation_time_by_axis_1e18_per_ohm_m_s": {"a": {"600 K": 4e-05, "900 K": 0.0043}, "c": {"600 K": 1.4e-05, "900 K": 0.0015}}, "undoped_carriers_of_each_sign_per_cm3": {"600 K": 290000000000000.0, "900 K": 3.7e+16}, "fermi_level_below_the_valence_band_top_eV": {"300 K": [-0.05, 0.01, 0.13, 0.38], "600 K": [-0.18, -0.05, 0.1, 0.37], "900 K": [-0.33, -0.15, 0.05, 0.34]}, "conductivity_mass_in_electron_masses": {"300 K": [0.42, 0.44, 0.59, 1.1], "600 K": [0.55, 0.56, 0.67, 1.1], "900 K": [0.69, 0.7, 0.78, 1.2]}, "seebeck_mass_in_electron_masses": {"300 K": [0.48, 0.48, 0.6, 0.95], "600 K": [0.58, 0.59, 0.68, 0.97], "900 K": [0.69, 0.7, 0.76, 1.0]}, "highest_power_factor_over_relaxation_time_1e10_W_per_m_K2_s": {"300 K": 3.2, "600 K": 11, "900 K": 19}, "doping_at_that_power_factor_per_cm3": {"300 K": 3e+19, "600 K": 3e+20, "900 K": 4e+20}, "seebeck_coefficient_at_that_power_factor_microvolt_per_K": {"300 K": 136, "600 K": 109, "900 K": 132}, "gap_of_these_bands_eV": 1.26}, "ground_state": {"method": "r²SCAN+rVV10", "program": "our DFT code", "energy_above_hull_meV_per_atom": 0, "magnetic_order_without_4f_moments": "none"}, "notes_on_the_results": {"notes": ["The bands have a gap of 1.26 eV, against a gap of 1.55 eV without spin–orbit coupling. The 4f electrons of Pr are held in the core. That leaves out their moments, which would scatter the carriers, and their levels, which may lie in the gap and trap them.", "Within 0.3 eV of their top, the valence bands have maxima at Γ (one valley) and at Γ (one valley, 0.19 eV lower).", "The sums count the calculated bands' states within 1.2 eV of the band edges, with BoltzTraP2's limit on the Fermi function's argument (fd._FD_XMAX) set to 60. For the second set, our script finds the mean squared velocity at each energy in bins of 0.005 meV, on up to eight randomly shifted k-meshes.", "BoltzTraP2 interpolated the bands from 401 k-points that symmetry leaves distinct, and misses further points near the edges by about 1 meV. The crystal's lattice planes lie up to 8.1 Å apart, so each k-point near a band edge was put on a line of 16 across the zone, at right angles to those planes. As a check, the sums were repeated with lines of half as many, and with a Fourier series that is smoother from one line to the next, each time with other random shifts. That changes the given tables of Seebeck coefficients and conductivities by 2% or less, with a coefficient's size taken as at least 86 μV/K and at most 500.", "The undoped values hang on the gap, and the coefficient above all on the assumption that electrons and holes have the same relaxation time. At 600 and 900 K the two sets disagree even in its sign, so the bands alone don't settle it. At 600 and 900 K they hold only for a perfect crystal, since a real one's defects can outnumber so few carriers. At 300 K so few carriers cross the gap that they aren't given.", "The remaining notes are on the crystal's structure and ground state.", "Learned potentials relaxed some other structures of this formula and put them higher, and DFT didn't calculate them, so one may still be lower.", "The ground state's band edges weren't searched for again with spin–orbit coupling, so its gap with that may be too wide."]}, "run_times": {"this_property": ["VASP, r²SCAN single point, 2 runs (4 atoms): 18 s (32 k-points, light settings) and 54 s (196 k-points) on 4 vCPUs (AMD EPYC).", "VASP, r²SCAN single point with band energies (4 atoms, 64 k-points, bands at 63 k-points): 89 s on 4 vCPUs (AMD EPYC).", "VASP, r²SCAN+SOC single point with band energies, 4 runs (4 atoms, 64 k-points): from 3.7 min (bands at 35 k-points) to 11 min (bands at 231 k-points) on 16 vCPUs, summing to 25 min.", "BoltzTraP2, band interpolation and Boltzmann transport, 3 runs (4 atoms, 6 bands): from 8 s (401 irreducible k-points) to 11 s (301 irreducible k-points) on 4 vCPUs (AMD EPYC), summing to 27 s.", "BoltzTraP2, band interpolation and search for valleys (4 atoms, 6 bands, 176 irreducible k-points): 3 s on 4 vCPUs (AMD EPYC).", "Together these used 7.0 vCPU-hours."]}}